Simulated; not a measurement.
{"formula": "Cr2MnAl", "space_group": "P4mm", "property": "plasma frequency and Fermi velocity", "method": {"name": "r²SCAN", "program": "The DFT code and BoltzTraP2 26.3.1", "known_error": "In our tests on 28 metals, its plasma frequencies missed the measured ones by 13% in the median and were mostly too high, most of all in the magnets Fe and FeSn, at 1.7 and 2.6 times the measured."}, "notes": ["BoltzTraP2 interpolated the bands from 324 irreducible k-points. The sums over the Fermi surface are at 300 K, without spin–orbit coupling. The plasma frequency is Drude's, unscreened. All electrons are taken to have one mean free path λ, which isn't calculated. Correlations that make electrons heavier are left out.", "These are the figures of the magnetic order that is given, and can change much with that order.", "The remaining notes are on the crystal's structure and ground state.", "r²SCAN puts the magnetic metals Cr, Fe and Co too low in energy beside many of their compounds, so one that has been made can seem unstable, most of all where that element is among its competing phases.", "r²SCAN can give a metal moments that are too large, or that the real one lacks, and can choose the wrong order.", "r²SCAN's large moments on Cr made several metals' volumes over 5% too large in our tests."], "structure": {"cell": {"a": 3.036, "c": 5.8}, "sites": [["Cr", "1a", 0, 0, 0], ["Cr", "1b", 0.5, 0.5, 0.2381], ["Mn", "1a", 0, 0, 0.4871], ["Al", "1b", 0.5, 0.5, 0.7419]], "relaxed_in": "r²SCAN", "starting_structure": "a calculated one from the Alexandria database"}, "values": {"plasma_frequency_eV": 3.45, "rms_fermi_velocity_1e5_m_per_s": 3.22, "resistivity_times_mean_free_path_1e-16_ohm_m2": 14.9, "lowest_plasma_frequency_eV": 2.22, "highest_plasma_frequency_eV": 3.92, "resistivity_times_mean_free_path_along_best_axis_1e-16_ohm_m2": 12.0, "resistivity_times_mean_free_path_along_worst_axis_1e-16_ohm_m2": 28.7, "spin_polarisation_of_current_percent": 13}, "ground_state": {"method": "r²SCAN", "program": "dft", "energy_above_hull_meV_per_atom": 72, "magnetic_order": "ferrimagnetic"}, "notes_on_the_results": {"notes": ["The plasma frequency is 3.92 eV in the ab plane and 2.22 along c, with a root mean square of 3.45.", "The resistivity times λ is 12.0 × 10⁻¹⁶ Ω m² in the ab plane and 28.7 along c, with a harmonic mean of 14.9.", "The mean plasma frequency is 2.59 eV for the majority spin and 2.28 eV for the minority spin, which add in squares. In these sums the two spins have 0.13 and 0.45 states per eV and atom, with root-mean-square velocities of 5.07 and 2.42 × 10⁵ m/s. With one relaxation time, the current's spin polarisation is 13%, in favour of the majority spin."]}, "run_times": {"this_property": ["r²SCAN single point with band energies, 3 runs (4 atoms, 3,872 k-points, spin-polarised): from 7 s (bands at 140 k-points) to 12 s (bands at 324 k-points) on 16 vCPUs, summing to 27 s.", "BoltzTraP2, band interpolation and Boltzmann transport, 2 runs (4 atoms, 8 bands): 7 s (140 irreducible k-points) and 8 s (324 irreducible k-points) on 4 vCPUs (AMD EPYC).", "Together these used 8.2 vCPU-minutes."]}}